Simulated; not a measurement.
{"formula": "SrIn2Se4", "space_group": "Cccm", "property": "dielectric response", "method": {"name": "r²SCAN perturbation theory for the field, and r²SCAN+rVV10 finite displacements for the vibrations, at 0 K", "program": "dft", "known_error": "In our tests against measurements, in r²SCAN, electronic permittivities of main-group and closed-shell compounds were typically 4% too high (65 crystals), and static ones under 20 were 4% off (85, mostly measured at room temperature)."}, "notes": ["The indices and the reflectance, at normal incidence, hold well below the gap and above the vibrations, and the polarisability is by Clausius and Mossotti's relation. A single permittivity is a mean over directions, and the single index and the reflectance follow from the mean electronic permittivity. The principal indices are listed lowest first, and the birefringence is their spread.", "Tensors have x along a and y in the plane of a and b, and a Born tensor is that of the atom at its site's listed position, with a row for each direction of the field. An element's sites are numbered in the structure's order.", "The listed frequencies are harmonic, at Γ and transverse, with each degenerate set given once. Stability away from Γ wasn't calculated.", "The remaining notes are on the crystal's structure and ground state.", "The gap in r²SCAN+rVV10 is typically 20 to 30% too narrow, by our tests."], "caution": "The crystal's structure or ground state is in some doubt; see the notes after the results.", "structure": {"cell": {"a": 6.765, "b": 10.898, "c": 11.023}, "sites": [["Sr", "4a", 0, 0, 0.25], ["In", "8l", 0.003, 0.2725, 0], ["Se", "8k", 0.25, 0.25, 0.1805], ["Se", "8l", 0.2209, 0.9293, 0]], "relaxed_in": "r²SCAN+rVV10", "starting_structure": "a calculated one from the Alexandria database"}, "values": {"static_permittivity": 10.8, "electronic_permittivity": 6.13, "ionic_permittivity": 4.63, "refractive_index": 2.48, "principal_refractive_indices": [2.341, 2.367, 2.705], "birefringence": 0.365, "reflectance_below_the_gap": 0.18, "electronic_polarisability_Å3_per_formula_unit": 30.6, "static_permittivity_tensor": [[12.5, 0, 0], [0, 10.8, 0], [0, 0, 9.07]], "electronic_permittivity_tensor": [[7.32, 0, 0], [0, 5.6, 0], [0, 0, 5.48]], "born_charges_e": [{"site": "Sr", "mean": 2.61, "tensor": [[2.05, 0, 0], [0, 2.83, 0], [0, 0, 2.95]]}, {"site": "In", "mean": 2.85, "tensor": [[3.74, -0.19, 0], [0.08, 2.48, 0], [0, 0, 2.33]]}, {"site": "Se1", "mean": -2.06, "tensor": [[-2.38, -0.26, 0], [-0.32, -1.67, 0], [0, 0, -2.13]]}, {"site": "Se2", "mean": -2.09, "tensor": [[-2.38, 0.08, 0], [0.16, -2.23, 0], [0, 0, -1.67]]}], "infrared_active_frequencies_cm-1": [42, 45, 70, 84, 85, 115, 117, 138, 157, 160, 165, 172, 206, 217, 218], "permittivity_that_each_adds": [0.04, 0.07, 0.16, 0.01, 0.08, 0.19, 1.16, 0.85, 0.04, 0.03, 0.9, 0.18, 0.34, 0.39, 0.2], "other_optical_frequencies_cm-1": [48, 50, 53, 60, 64, 67, 72, 97, 102, 110, 115, 121, 122, 125, 129, 168, 169, 173, 181, 194, 199, 228, 249, 251], "highest_polar_longitudinal_frequency_cm-1": 242}, "ground_state": {"method": "r²SCAN+rVV10", "program": "dft", "energy_above_hull_meV_per_atom": 9, "magnetic_order": "none"}, "notes_on_the_results": {"notes": ["Of the 4.63 that the ions add to the mean permittivity, 1.16 comes from the vibration at 117 cm⁻¹ (kinetic energy 61% Se and 33% Sr), 0.90 from that at 165 cm⁻¹ (60% Se and 39% In) and 0.85 from that at 138 cm⁻¹ (50% Sr and 48% Se). The lowest vibration that adds 0.1 or more is at 70 cm⁻¹ (64% Sr, 23% Se and 13% In), and adds 0.16. The polar vibrations' mean frequency, weighted by what each adds and taken over inverse squares, is 126 cm⁻¹. That leaves out those under 45 cm⁻¹, which together add only 0.04.", "The lowest optical vibration's kinetic energy is 53% Se and 47% In, and the highest one's 55% Se and 45% In.", "The structure's symmetry forbids piezoelectricity.", "The remaining notes are on the crystal's structure and ground state.", "The crystal lies 9 meV per atom above another structure of this formula, one from the Materials Project in space group Fddd."]}, "run_times": {"this_property": ["r²SCAN+rVV10 finite-difference Γ-point phonons with their ground state (14 atoms, 48 k-points): 2.8 min on 16 vCPUs (Intel Xeon).", "r²SCAN DFPT permittivity and Born charges with their ground state (14 atoms, 48 k-points, further k-points of its own for the field's response): 27 s on 16 vCPUs (AMD EPYC).", "Together these used 52 vCPU-minutes."]}}